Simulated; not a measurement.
{"title": "Si dissolved in hexagonal NbN", "series": ["Guests in hexagonal NbN, between the sites", "Guests in hexagonal NbN, on the N site", "Guests in hexagonal NbN, on the Nb site", "Si in conducting nitrides, between the sites", "Si in conducting nitrides, on a metal's site", "Si in conducting nitrides, on a non-metal's site"], "method": "Plane-wave PAW DFT in our DFT code, in a neutral periodic cell of the ideal crystal, of fixed size, at 0 K, with no zero-point energy or spin–orbit coupling. The learned potential PET-OMat-S 1.0 proposed starting structures, and gives none of the values. r²SCAN relaxed them with quicker settings: a 2×2×2 k-mesh, a smearing of 0.2 eV, coarser grids, larger cores for a host's late metals, and plane waves that fade out around 390 eV. r²SCAN's energies are single points at those structures, on a 6×6×6 mesh (interpolated from a coarser one) with that cutoff at 510 eV and a search for lower electronic and magnetic states, and are extrapolated from a smearing of 0.1 eV to none. PBEsol, RPBE and optB86b-vdW gave single points on the coarse mesh, with spin only where r²SCAN has moments and with those structures stretched to each one's own lattice, and take r²SCAN's correction for the mesh.", "definitions": "A solution energy is that of putting one guest atom in the crystal, and is positive where that costs energy. The guest comes from diamond-cubic Si. A removed host atom goes to a reservoir at either of two limits. Each is where the host meets that pure element (body-centred cubic Nb; N₂ gas) or, if that comes first, where the other element's vacancies cost nothing. Each method has its own limits, which are named as in r²SCAN. These are outer bounds, which ignore antisites, the host's other compounds and any that the guest would form. A relaxation volume is by how much the defect would swell the crystal at a fixed shape (which the bulk modulus also assumes), from the cell's pressure. The strain energy is roughly what that swelling would take off the solution energy, and hasn't been taken off. A route's highest saddle includes the making of any vacancy, and so is its activation energy in equilibrium, along its easiest direction. Routes and sites that aren't listed aren't compared, and may be lower.", "known_errors": "These solution energies haven't been checked against measurements. Interstitials' barriers in compounds haven't been checked against measurements. In compounds, activation energies were on average 51% off the measured ones, and 9 of 10 were too high. That misses our mark for the values. In tests, a final mesh 1.6 times as dense moved 9 solution energies by 0.03 eV on average (0.9% of their size, and 0.06 eV at most). Cells of twice the size moved 15 solution energies by 0.05 eV on average (1.4% of their size, and 0.19 eV at most). VASP in our DFT code's place moved 9 solution energies by 0.01 eV on average (0.3% of their size, and 0.03 eV at most).", "host": {"name": "hexagonal NbN", "structure": "WC type", "space_group": "P-6m2 (187)", "r²SCAN lattice constants, Å": [2.953, 2.953, 2.876], "r²SCAN bulk modulus, GPa": 332, "supercell": "128 sites, at least 11.5 Å from their images", "formation energy, eV per atom": {"r²SCAN": -1.33, "PBEsol": -1.33, "RPBE": -0.95, "optB86b-vdW": -1.34}, "r²SCAN mean Bader charges, e": {"Nb": 1.59, "N": -1.59}, "r²SCAN chemical potentials, in eV from the pure elements'": {"Nb-rich": {"Nb": 0.0, "N": -2.66}, "N-rich": {"Nb": -2.66, "N": 0.0}}}, "sites": {"on the Nb site": {"solution energy, eV": {"against pure Nb": {"r²SCAN": 4.48, "PBEsol": 3.87, "RPBE": 3.88, "optB86b-vdW": 4.07}, "Nb-rich": {"r²SCAN": 4.48, "PBEsol": 3.87, "RPBE": 3.88, "optB86b-vdW": 4.07}, "N-rich": {"r²SCAN": 1.82, "PBEsol": 1.2, "RPBE": 1.97, "optB86b-vdW": 1.4}}, "agreement": "r²SCAN, PBEsol, RPBE and optB86b-vdW put its value against pure Nb from 3.87 to 4.48 eV, a spread of 14% of r²SCAN's value.", "in r²SCAN": {"guest's nearest atoms' distances, Å": {"N": [1.97, 1.98, 2.48, 2.49, 2.5, 2.5]}, "guest's Bader charge, e": 1.19, "guest's Bader volume, Å³": 10.5, "guest's moment, μB": 0.0, "relaxation volume, Å³": -1.2, "those distances in the perfect crystal, Å": {"N": [2.23, 2.23, 2.23, 2.23, 2.23, 2.23], "Nb": [2.88, 2.88]}, "guest's distance from the site, Å": 0.35, "largest move of a host atom, Å": 0.12, "strain energy of the fixed cell, eV": 0.0, "atoms around the guest (x y z from it, Å)": "N -1.16 -0.66 -1.45; N -1.16 -0.66 1.46; N 1.82 -0.70 -1.54; N 1.82 -0.70 1.54; N 0.29 1.94 -1.54; N 0.29 1.95 1.55; Nb -1.18 -2.40 0.00; Nb -2.67 0.19 0.00; Nb 0.31 0.19 -2.86; Nb 0.31 0.19 2.87; Nb 1.74 -2.33 0.00; Nb -1.16 2.69 0.00; Nb 3.19 0.17 0.00; Nb 1.74 2.69 0.00"}}, "on the N site": {"solution energy, eV": {"against pure N": {"r²SCAN": 5.88, "PBEsol": 5.65, "RPBE": 4.85, "optB86b-vdW": 5.71}, "Nb-rich": {"r²SCAN": 3.22, "PBEsol": 2.99, "RPBE": 2.94, "optB86b-vdW": 3.04}, "N-rich": {"r²SCAN": 5.88, "PBEsol": 5.65, "RPBE": 4.85, "optB86b-vdW": 5.71}}, "agreement": "r²SCAN, PBEsol, RPBE and optB86b-vdW put its value against pure N from 4.85 to 5.88 eV, a spread of 18% of r²SCAN's value.", "in r²SCAN": {"guest's nearest atoms' distances, Å": {"Nb": [2.35, 2.35, 2.35, 2.35, 2.35, 2.35], "N": [2.93, 2.93, 2.99, 2.99, 2.99, 2.99, 2.99, 2.99]}, "guest's Bader charge, e": -0.59, "guest's Bader volume, Å³": 13.0, "guest's moment, μB": 0.0, "relaxation volume, Å³": 11.7, "those distances in the perfect crystal, Å": {"Nb": [2.23, 2.23, 2.23, 2.23, 2.23, 2.23], "N": [2.88, 2.88]}, "guest's distance from the site, Å": 0.0, "largest move of a host atom, Å": 0.12, "strain energy of the fixed cell, eV": 0.1, "atoms around the guest (x y z from it, Å)": "Nb -1.57 0.90 1.50; Nb 1.57 0.91 1.50; Nb 1.57 0.91 -1.50; Nb -1.57 0.90 -1.50; Nb 0.00 -1.81 1.50; Nb 0.00 -1.81 -1.50; N 0.00 0.00 -2.93; N 0.00 0.00 2.93; N 2.99 0.02 0.00; N 1.51 2.58 0.00; N 1.48 -2.60 0.00; N -1.51 2.58 0.00; N -2.99 0.02 0.00; N -1.48 -2.60 0.00"}}, "added, as an interstitial": {"solution energy, eV": {"r²SCAN": 8.37, "PBEsol": 8.11, "RPBE": 7.98, "optB86b-vdW": 8.2}, "agreement": "r²SCAN, PBEsol, RPBE and optB86b-vdW put it from 7.98 to 8.37 eV, a spread of 5% of r²SCAN's value.", "in r²SCAN": {"form": "The guest lies off the sites, 1.7 Å from the nearest.", "guest's nearest atoms' distances, Å": {"N": [1.77, 1.77, 1.77]}, "guest's Bader charge, e": 1.49, "guest's Bader volume, Å³": 6.7, "guest's moment, μB": 0.0, "relaxation volume, Å³": 14.9, "atoms around the guest (x y z from it, Å)": "N 0.00 -1.77 0.00; N -1.53 0.89 0.00; N 1.53 0.88 0.00; Nb -1.58 -0.91 1.53; Nb 1.58 -0.91 1.53; Nb 0.00 1.82 1.53; Nb -1.58 -0.91 -1.53; Nb 0.00 1.82 -1.53; Nb 1.58 -0.91 -1.53; N -1.49 0.86 2.90; N 0.00 -1.72 2.91; N 1.49 0.86 2.91; N -1.49 0.86 -2.91; N 0.00 -1.72 -2.91; N 1.49 0.86 -2.91; N -2.96 -1.71 0.00; N 0.00 3.42 0.00; N 2.96 -1.71 0.00", "strain energy of the fixed cell, eV": 0.17}}}, "compared": {"Nb-rich": {"lowest of these sites": {"r²SCAN": "N site", "PBEsol": "N site", "RPBE": "N site", "optB86b-vdW": "N site"}, "each route's highest saddle over the guest on its lowest site, eV": {"as an interstitial": {"r²SCAN": 7.25, "PBEsol": 7.02, "RPBE": 6.73, "optB86b-vdW": 6.98}, "by Nb vacancies": {"r²SCAN": 6.91, "PBEsol": 6.75, "RPBE": 5.89, "optB86b-vdW": 6.82}, "by N vacancies": {"r²SCAN": 5.34, "PBEsol": 4.97, "RPBE": 4.76, "optB86b-vdW": 5.0}}, "lowest of these routes": {"r²SCAN": "by N vacancies", "PBEsol": "by N vacancies", "RPBE": "by N vacancies", "optB86b-vdW": "by N vacancies"}}, "N-rich": {"lowest of these sites": {"r²SCAN": "Nb site", "PBEsol": "Nb site", "RPBE": "Nb site", "optB86b-vdW": "Nb site"}, "each route's highest saddle over the guest on its lowest site, or in a pair with a vacancy where that lies lower, eV": {"as an interstitial": {"r²SCAN": 9.11, "PBEsol": 8.9, "RPBE": 7.71, "optB86b-vdW": 8.83}, "by Nb vacancies": {"r²SCAN": 3.44, "PBEsol": 3.31, "RPBE": 3.05, "optB86b-vdW": 3.33}, "by N vacancies": {"r²SCAN": 12.51, "PBEsol": 12.17, "RPBE": 9.55, "optB86b-vdW": 12.19}}, "such a pair's depth under the lowest site, with its vacancy paid for and with no clusters, eV": {"on Nb sites": {"r²SCAN": 0.46, "PBEsol": 0.09, "RPBE": -0.02, "optB86b-vdW": 0.2}}, "lowest of these routes": {"r²SCAN": "by Nb vacancies", "PBEsol": "by Nb vacancies", "RPBE": "by Nb vacancies", "optB86b-vdW": "by Nb vacancies"}}}, "run_times": ["r²SCAN relaxation of the perfect supercell, in our DFT code (128 atoms): 78 s on 16 vCPUs (AMD EPYC).", "r²SCAN single points at the full cutoff, on the fine mesh with a search for lower electronic states, and on the coarse mesh, in our DFT code, 8 runs (128 to 129 atoms): 542 to 2,480 s each on 16 vCPUs (AMD EPYC, Intel Xeon).", "single points in PBEsol, RPBE, optB86b-vdW, in our DFT code, 4 runs (128 to 129 atoms): 111 to 1,974 s each on 8 vCPUs (AMD EPYC, Intel Xeon).", "relaxations of a reference crystal or molecule in each functional, in our DFT code, 8 runs (1 to 8 atoms): 6 to 19 s each on 8 vCPUs (AMD EPYC).", "a search for single sites' forms with the learned potential PET-OMat-S 1.0, which only proposes structures, 2 runs (128 atoms): 48 to 56 s each on 4 vCPUs (AMD EPYC, Intel Xeon).", "r²SCAN relaxations of one site, in our DFT code, 2 runs (128 atoms): 82 to 88 s each on 8 vCPUs (AMD EPYC).", "a search for forms and paths with the learned potential PET-OMat-S 1.0, which only proposes structures (129 atoms): 2,295 s on 8 vCPUs (AMD EPYC).", "a stretch of the search for the lowest path, which is many r²SCAN relaxations and elastic bands, in our DFT code, 8 runs (129 atoms): 2,524 to 4,860 s each on 16 vCPUs (AMD EPYC, Intel Xeon).", "single points in HSE06, in our DFT code (129 atoms): 52 s on one H100."]}